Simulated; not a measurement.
{"formula": "Al2AmSi2O8", "space_group": "P-3c1", "property": "electric field gradients and quadrupole couplings", "method": {"name": "r²SCAN", "program": "dft", "known_error": "In our tests on 74 crystals, none a known magnet or with a U, 83 quadrupole couplings lay typically 10% from the measured ones, but small ones can be far off, and in four salts with nearly degenerate d orbitals Fe's Mössbauer splittings were mostly 1.6 to 3 times too large."}, "notes": ["The gradients are for atoms at rest. Vzz is the tensor's principal value of largest size. A coupling is the size of eQVzz/h, for the isotope's tabulated quadrupole moment Q (Stone, IAEA, INDC(NDS)-0833, 2021). A site's number counts its element's sites in the structure's order.", "Spin–orbit coupling is left out, which can move the gradients at and beside Am. In our tests it moved some heavy elements' by next to nothing, and Bi's in Bi₂Se₃ by over half.", "The gradients are those of the magnetic state, whose order, uneven filling of the orbitals or slight distortion can give a site a gradient or an asymmetry that the structure's symmetry forbids. Where it makes a site's atoms differ, the largest is given. An NQR line leaves out the hyperfine field of that order, which would split it.", "The remaining notes are on the crystal's structure and ground state.", "Nearly all the compounds of Am from which the hull is built are copies of like elements' compounds, so a missing competing phase is likelier than usual.", "A partly filled 5f shell has several states in r²SCAN, and a calculation can end in one that is up to 0.1 eV per atom above the lowest, with another gap and another ranking of the magnetic orders. In our tests against measurement, r²SCAN bound trivalent americium too weakly, by about 0.8 eV for each Am atom, and tetravalent by 0.4. So it can make americium divalent where it really isn't.", "The ground state's moments on americium are the spins alone, without the orbital moments that spin–orbit coupling brings. In trivalent americium, the usual kind, the orbital moment cancels the spin, so americium may really have no moment.", "r²SCAN puts the filled 5f levels of americium too high and the empty ones too low, so the real gap may be much wider than r²SCAN's, as it was by 1.5 to 2 eV in our tests of three dioxides.", "With spin–orbit coupling a gap in r²SCAN is usually too narrow, so it needn't be nearer the real one than the gap without.", "r²SCAN can choose the wrong magnetic order, or give one to a crystal that really has none."], "caution": "The crystal's structure or ground state is in some doubt; see the notes after the results.", "values": {"sites": {"Al": {"Vzz_1e21_V_per_m2": -0.92, "asymmetry": 0.0, "Vzz_axis": "along c (towards a neighbouring O)", "isotope": "27Al", "quadrupole_coupling_size_MHz": 3.26, "highest_NQR_line_MHz": 0.978}, "Am": {"Vzz_1e21_V_per_m2": null}, "Si": {"Vzz_1e21_V_per_m2": -1.07, "asymmetry": 0.0}, "O1": {"Vzz_1e21_V_per_m2": 7.38, "asymmetry": 0.0, "isotope": "17O", "quadrupole_coupling_size_MHz": 4.57, "highest_NQR_line_MHz": 1.37}, "O2": {"Vzz_1e21_V_per_m2": 5.09, "asymmetry": 0.66, "isotope": "17O", "quadrupole_coupling_size_MHz": 3.15, "highest_NQR_line_MHz": 0.882}}}, "structure": {"cell": {"a": 5.22, "c": 15.267}, "sites": [["Al", "4d", "1/3", "2/3", 0.1449], ["Am", "2b", 0, 0, 0], ["Si", "4d", "1/3", "2/3", 0.3603], ["O", "4d", "1/3", "2/3", 0.2564], ["O", "12g", 0.0122, 0.4152, 0.3989]], "relaxed_in": "r²SCAN", "starting_structure": "a guess, made by putting other elements into another crystal's structure, with its cell estimated from like compounds, by learned potentials and a fit to DFT's volumes"}, "ground_state": {"method": "r²SCAN", "program": "dft", "energy_above_hull_meV_per_atom": 1, "magnetic_order": "ferromagnetic", "kind_of_order_is_decided_in_this_method": false}, "notes_on_the_results": {"notes": ["In 10²¹ V/m², Vzz comes out as −1.25 (asymmetry 0.00) at Am. That isn't given as a value, since the f shell may be partly filled, and this calculation can't be relied on for which of its orbitals are filled.", "By Löwdin's projections, Al's p orbital along the axis of Vzz holds 0.39 electrons, and the two across it 0.38 each on average. These counts move charge from anions to cations, so they compare only between sites with like neighbours, and to about 0.03 electron. In our tests an imbalance of under 0.2 electron followed the gradient poorly.", "The remaining notes are on the crystal's structure and ground state.", "The magnetic order is undecided, since the lowest states are too close to rank with confidence.", "The gap depends on the order: in r²SCAN and on the same k-points, another state, with opposed spins and no net moment, has a gap that is 0.11 eV wider."]}, "run_times": {"this_property": ["r²SCAN single point with electric field gradients (26 atoms, 196 k-points, spin-polarised): 31 s on 16 vCPUs (Intel Xeon).", "r²SCAN single point (26 atoms, 196 k-points, spin-polarised): 35 s on 16 vCPUs (Intel Xeon).", "Together these used 18 vCPU-minutes."]}}